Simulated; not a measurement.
{"formula": "RhAl5", "space_group": "Pmma", "property": "Bader charges", "method": {"name": "r²SCAN, with Bader's analysis of the density", "program": "our DFT code", "known_error": "In our tests on over 100 crystals, our DFT code's and VASP's mean charges of an element differed by 0.01 e in the median, and by about 0.3 e at most, in perchlorates, where our DFT code's match a calculation with all the electrons."}, "notes": ["Sites are numbered by element in the order of the structure's list, and are given only where an element's atoms differ by 0.05 e or more.", "A Bader charge is not an oxidation state: in a salt it's usually smaller, and in an alloy it also counts how the atoms share the space.", "Our own script averages the atoms' charges, and gives any maximum of the density on a bond between two like atoms of a non-metal or metalloid to those atoms.", "Electrons between the atoms, as in an electride, count as an atom's unless the density has a maximum there."], "caution": "The crystal's structure or ground state is in some doubt; see the notes after the results.", "structure": {"cell": {"a": 7.922, "b": 3.874, "c": 6.419}, "sites": [["Rh", "2e", 0.25, 0, 0.2187], ["Al", "2a", 0, 0, 0], ["Al", "2e", 0.25, 0, 0.6028], ["Al", "2f", 0.25, 0.5, 0.9306], ["Al", "4j", 0.0537, 0.5, 0.3085]], "relaxed_in": "r²SCAN", "starting_structure": "a calculated one from the Alexandria database"}, "values": {"mean_charges_e": {"Rh": -4.62, "Al": 0.92}, "charges_of_unlike_sites_e": {"Al1": 1.44, "Al2": 0.8, "Al3": 0.5, "Al4": 0.94}, "mean_basin_volumes_Å3": {"Rh": 35.0, "Al": 12.7}}, "ground_state": {"method": "r²SCAN", "program": "our DFT code", "energy_above_hull_meV_per_atom": 79, "magnetic_order": "none"}, "notes_on_the_results": {"notes": ["The remaining notes are on the crystal's structure and ground state.", "Another structure of this formula, one from Alexandria in space group I4/mcm, lies 66 meV per atom below the crystal."]}, "run_times": {"this_property": ["Our DFT code, r²SCAN single point with Bader charges (12 atoms, 480 k-points): 17 s on 16 vCPUs (Intel Xeon)."]}}